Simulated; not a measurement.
{"formula": "Ta2AlC", "space_group": "P6_3/mmc", "property": "the elastic constants, and the bulk, shear and Young's moduli", "method": {"name": "small strains, starting from the crystal as relaxed in PBE+D3", "program": "our DFT code", "run_in": "PBE+D3", "as_run": ["Our DFT code strained the relaxed crystal, in PBE+D3."], "in_general": "The cell is strained slightly along each independent direction, its atoms are relaxed, and the elastic constants are read from the stresses, in the ground state's own method and magnetic order. The moduli are Hill's means for a dense polycrystal at 0 K. They say how a perfect crystal gives at first, and nothing of when it yields or breaks. Our DFT code, VASP or ABINIT gives the forces and stresses, and our own scripts fit the constants to them. Outside our DFT code they also relax the atoms, and they correct VASP's stress for its cutoff."}, "notes": ["Our DFT code strained the relaxed crystal, in PBE+D3."], "structure": {"cell": {"a": 3.065, "c": 13.833}, "sites": [["Ta", "4f", "1/3", "2/3", 0.5909], ["Al", "2c", "1/3", "2/3", 0.25], ["C", "2a", 0, 0, 0]], "relaxed_in": "PBE+D3", "starting_structure": "a calculated one from the Materials Project"}, "values": {"bulk_modulus_in_GPa": 208, "shear_modulus_in_GPa": 132, "Young's_modulus_in_GPa": 328}, "notes_on_the_results": {"notes": ["Elastic constants in GPa (atoms relaxed under strains of about 2%, x along a and y in the plane of a and b): C₁₁ = 362, C₁₂ = 126, C₁₃ = 137, C₃₃ = 351, C₄₄ = 166.", "A polycrystal, by Hill's mean: bulk modulus 208 GPa, shear modulus 132 GPa, Young's modulus 328 GPa, Poisson's ratio 0.24."]}, "run_times": {"this_calculation": ["Our DFT code, PBE+D3 relaxation in a fixed cell for the elastic constants, 4 runs (8 atoms, 2,420 k-points): from 5 s (3 steps) to 25 s (4 steps) on 16 vCPUs (AMD EPYC), summing to 59 s."]}}